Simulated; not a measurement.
{"material": "amorphous SiO₂/largely crystalline HfO₂ with an oxide layer of 75% Sn and 25% Li", "family": "dipole layers between amorphous silica and largely crystalline hafnia", "design": {"dopant": "Sn", "codopant": "Li", "share": 25}, "added_cations_1e14_per_cm2": {"Li": 1.81, "Sn": 5.44}, "method": "Learned potentials made this structure. NEP89 quenched the two films, and PET-MAD relaxed them, and then, with every mass set to 25 u, melted the middle of the stack at 5000 K, held it at 3200 K for 4.5 ps, cooled it to 1400 K in 9 ps and then to 100 K, and relaxed it. r²SCAN at 500 eV (PAW, Γ point, dipole correction) then relaxed it for up to 12 steps, towards 0.12 eV/Å. Atoms tagged 0 stayed where the potentials put them, and those tagged 2 moved as one body. The undoped stacks' and crystalline oxides' values were calculated beforehand in the DFT code, with the same PAW files. A threshold shift is the vacuum step of a blank, which is the same stack with a layer of HfO₂, less this stack's.", "check_against_measurements": "This method missed its check: for six elements, differences between mean shifts were 0.32 V off, where 0.25 was allowed and predicting no change gives 0.44. That supports a large change's direction, and not its size. The other quantities are unchecked. No measured shift was compared for Li. No measured shift was compared for Sn.", "limits": "There is no silicon channel, gate metal or fixed charge, and the layer was put at the interface by hand. The potentials have no explicit long-range electrostatics. PET-MAD's energies favour large dipoles more than r²SCAN's do, so it probably exaggerates differences between layers. The slab's free faces can set its gap. The melt's height is fixed by an assumed volume for each oxide, which the added thickness mostly repeats.", "note": "This is one small glass. Its step scatters from glass to glass by 0.6 to 1.2 V, depending on the layer, so only the mean of many is a prediction. A state's shares are as the DFT code divides it among the atoms, and another division would give other shares.", "zero_of_the_shifts": "The blank only adds HfO₂ to HfO₂, which should shift nothing, yet its vacuum step lies 0.26 ± 0.05 V from that of the stack with no layer, for an unknown cause. So the zero of these shifts is unsure by about that much, and those from the blank were mostly more negative than the measured ones.", "threshold_shift_of_all_cells_V": {"mean": -0.307, "standard_error": 0.076, "cells": 122, "mean_from_the_stack_with_no_layer": -0.059}, "r2SCAN": {"vacuum_step_hafnia_less_silica_eV": -1.074, "slab_gap_eV": 2.356, "highest_filled_state_shares": {"Si": 0.0, "O": 0.94, "Hf": 0.01, "Sn": 0.04, "Li": 0.02}, "lowest_empty_state_shares": {"Si": 0.02, "O": 0.58, "Hf": 0.04, "Sn": 0.34, "Li": 0.02}, "threshold_shift_V": -0.318, "largest_force_left_eV_per_angstrom": 0.092, "dopants": {"Li": {"effective_coordination_number": 2.74, "oxygen_bond_angstrom": 1.863, "share_of_its_oxygens_on_Si": 0.33, "share_of_its_oxygens_on_Hf": 0.33}, "Sn": {"effective_coordination_number": 4.81, "oxygen_bond_angstrom": 2.01, "share_of_its_oxygens_on_Si": 0.36, "share_of_its_oxygens_on_Hf": 0.64}}, "Si_O_Si_bridges": 42, "oxygens_on_one_Si": 12, "O_O_bonds": 0}, "structure_from_the_learned_potentials": {"cell_angstrom": [10.5, 10.5, 29.0], "elements": "Si O O O O O O O O O Si Si O Si O O O O O Si O O Si Si Si O O Si O O O O O Si Si Si Si O O O Si O Si O O Si O Si O O O O O O O Si Si O O Si O Si Si O O Si O O O O O Si Hf Hf O Hf Hf O O O Hf O Hf O O O O O O O O O O O Hf Hf O O O O O O O O O O O Hf O O O Hf O Hf Hf O Hf O O Hf O Hf Hf O O Hf O O Hf O O Hf Hf O Hf O O O Hf O Hf O O Hf O Sn O Sn Sn O Sn O Li O O O Li O Sn O Sn O O O O", "tags": "010010000000111110100001100110100011110101010110101010110010011000011110111212122212222222211122112221121221121212111212122211122111212111121221111111111111111111111", "positions_angstrom": [[1.001, 0.464, 6.379], [0.606, 9.258, 10.257], [0.733, 9.462, 5.753], [10.414, 1.648, 6.038], [2.62, 8.708, 11.817], [9.079, 9.995, 8.717], [3.467, 5.588, 7.592], [7.79, 6.24, 5.391], [2.524, 7.428, 5.766], [0.857, 7.606, 7.704], [3.625, 1.691, 6.843], [9.263, 5.832, 5.974], [9.568, 2.1, 12.567], [4.002, 9.529, 11.849], [5.671, 4.35, 11.432], [6.29, 2.026, 12.575], [9.702, 7.74, 17.944], [1.061, 4.887, 7.941], [8.169, 9.002, 16.078], [0.24, 6.236, 8.334], [2.949, 3.075, 7.33], [9.174, 3.035, 8.071], [0.988, 7.881, 6.102], [7.166, 5.06, 11.354], [5.235, 2.798, 11.624], [4.939, 6.402, 5.443], [7.831, 2.153, 6.013], [3.464, 1.632, 13.638], [0.091, 3.742, 10.779], [4.55, 7.909, 7.524], [5.04, 2.083, 10.181], [6.599, 3.22, 8.071], [0.977, 0.293, 7.985], [2.572, 4.368, 8.204], [9.749, 2.39, 10.964], [0.06, 10.416, 9.277], [1.177, 4.94, 10.695], [7.385, 9.016, 10.574], [10.41, 6.859, 5.382], [5.265, 8.548, 12.154], [3.802, 6.824, 6.558], [8.24, 2.4, 10.316], [9.294, 2.764, 6.447], [7.725, 4.819, 9.823], [5.089, 1.95, 6.175], [6.325, 7.894, 11.115], [1.678, 5.366, 12.169], [7.906, 3.385, 9.048], [10.173, 6.773, 15.128], [3.947, 0.714, 8.076], [3.762, 0.206, 12.947], [9.305, 6.053, 7.598], [0.049, 1.223, 10.223], [6.349, 5.993, 7.553], [0.411, 6.191, 9.945], [8.946, 3.63, 16.343], [7.565, 9.588, 9.047], [6.233, 4.165, 5.616], [0.287, 7.701, 12.43], [6.339, 5.727, 5.947], [6.504, 0.295, 8.821], [4.982, 0.679, 9.342], [1.004, 8.994, 11.821], [2.498, 0.951, 5.932], [7.126, 8.416, 8.028], [6.422, 2.822, 6.484], [9.533, 4.225, 5.722], [8.124, 4.391, 12.445], [5.558, 7.262, 9.825], [2.512, 4.36, 9.851], [4.347, 10.118, 10.376], [5.906, 7.376, 8.258], [1.612, 2.897, 19.343], [5.447, 3.283, 19.344], [7.965, 6.833, 19.509], [8.892, 6.94, 23.19], [5.86, 7.179, 19.646], [1.888, 8.194, 21.605], [3.654, 9.672, 19.988], [1.892, 0.219, 21.8], [3.641, 9.606, 22.089], [5.391, 8.194, 21.607], [3.141, 5.685, 18.582], [0.144, 5.79, 23.613], [3.641, 2.983, 23.56], [8.891, 5.467, 21.804], [0.141, 8.23, 23.562], [5.389, 2.944, 21.604], [7.137, 2.982, 23.56], [7.14, 8.232, 23.565], [3.642, 0.543, 23.614], [5.068, 3.355, 17.351], [2.286, 2.084, 17.106], [0.095, 1.739, 19.469], [3.641, 4.355, 22.089], [0.141, 9.605, 22.092], [3.456, 4.043, 19.918], [4.386, 1.918, 14.908], [0.142, 2.982, 23.558], [7.14, 0.543, 23.618], [1.892, 2.945, 21.604], [6.924, 9.318, 20.042], [0.098, 4.279, 19.951], [3.642, 5.792, 23.616], [3.864, 10.13, 17.268], [8.89, 8.194, 21.607], [5.393, 0.219, 21.8], [8.113, 0.466, 16.562], [5.742, 8.385, 18.072], [5.39, 5.469, 21.8], [10.29, 3.038, 15.503], [7.141, 9.605, 22.094], [1.917, 1.955, 14.149], [1.893, 6.939, 23.187], [5.351, 10.387, 18.983], [1.23, 6.587, 19.18], [8.574, 2.177, 19.524], [8.89, 0.218, 21.804], [1.674, 8.646, 17.452], [5.392, 1.69, 23.187], [9.421, 4.861, 17.26], [8.891, 1.69, 23.189], [5.39, 6.94, 23.19], [7.139, 5.793, 23.614], [7.38, 3.906, 19.875], [0.036, 1.017, 14.14], [7.073, 6.625, 11.764], [0.142, 0.542, 23.614], [1.892, 1.692, 23.187], [1.656, 4.378, 17.823], [0.202, 9.321, 20.015], [2.01, 8.486, 19.47], [7.14, 4.356, 22.089], [4.189, 1.6, 19.008], [0.142, 4.356, 22.088], [6.676, 1.482, 19.562], [5.314, 5.43, 18.885], [10.347, 10.378, 15.747], [8.836, 8.825, 19.426], [1.894, 5.47, 21.797], [10.491, 8.396, 16.195], [3.637, 8.233, 23.559], [8.89, 2.944, 21.605], [9.76, 5.848, 18.88], [1.868, 8.143, 14.912], [3.368, 8.423, 16.248], [0.616, 10.262, 12.776], [7.82, 2.786, 13.549], [4.264, 1.578, 16.855], [8.44, 1.201, 14.641], [1.665, 3.571, 15.957], [5.013, 8.53, 15.141], [2.944, 4.373, 13.027], [6.954, 6.079, 16.455], [3.628, 6.518, 16.873], [7.792, 3.802, 15.245], [5.552, 5.072, 16.811], [3.692, 7.211, 19.708], [6.53, 7.866, 16.181], [8.694, 0.085, 18.464], [1.114, 6.545, 13.811], [6.206, 0.607, 17.061], [8.536, 2.454, 17.424], [2.159, 4.956, 14.671], [3.804, 2.781, 12.479]]}, "structure_after_r2SCAN": {"cell_angstrom": [10.5, 10.5, 29.0], "elements": "Si O O O O O O O O O Si Si O Si O O O O O Si O O Si Si Si O O Si O O O O O Si Si Si Si O O O Si O Si O O Si O Si O O O O O O O Si Si O O Si O Si Si O O Si O O O O O Si Hf Hf O Hf Hf O O O Hf O Hf O O O O O O O O O O O Hf Hf O O O O O O O O O O O Hf O O O Hf O Hf Hf O Hf O O Hf O Hf Hf O O Hf O O Hf O O Hf Hf O Hf O O O Hf O Hf O O Hf O Sn O Sn Sn O Sn O Li O O O Li O Sn O Sn O O O O", "tags": "010010000000111110100001100110100011110101010110101010110010011000011110111212122212222222211122112221121221121212111212122211122111212111121221111111111111111111111", "positions_angstrom": [[1.001, 0.464, 6.379], [0.591, 9.148, 10.191], [0.733, 9.462, 5.753], [10.414, 1.648, 6.038], [2.66, 8.532, 11.652], [9.079, 9.995, 8.717], [3.467, 5.588, 7.592], [7.79, 6.24, 5.391], [2.524, 7.428, 5.766], [0.857, 7.606, 7.704], [3.625, 1.691, 6.843], [9.263, 5.832, 5.974], [9.641, 1.995, 12.517], [4.018, 9.379, 11.748], [5.689, 4.265, 11.476], [6.347, 1.872, 12.502], [9.944, 7.305, 17.799], [1.061, 4.887, 7.941], [8.373, 8.625, 15.948], [0.24, 6.236, 8.334], [2.949, 3.075, 7.33], [9.174, 3.035, 8.071], [0.988, 7.881, 6.102], [7.191, 4.975, 11.411], [5.286, 2.696, 11.61], [4.939, 6.402, 5.443], [7.831, 2.153, 6.013], [3.542, 1.446, 13.563], [0.102, 3.706, 10.763], [4.55, 7.909, 7.524], [5.039, 2.04, 10.157], [6.599, 3.22, 8.071], [0.977, 0.293, 7.985], [2.572, 4.368, 8.204], [9.784, 2.335, 10.923], [0.074, 10.362, 9.266], [1.206, 4.881, 10.651], [7.406, 8.971, 10.564], [10.41, 6.859, 5.382], [5.286, 8.442, 12.116], [3.802, 6.824, 6.558], [8.268, 2.363, 10.289], [9.294, 2.764, 6.447], [7.734, 4.784, 9.866], [5.089, 1.95, 6.175], [6.38, 7.817, 11.106], [1.822, 5.263, 12.087], [7.906, 3.385, 9.048], [10.312, 6.471, 15.051], [3.947, 0.714, 8.076], [3.764, 0.034, 12.849], [9.305, 6.053, 7.598], [0.1, 1.167, 10.21], [6.349, 5.993, 7.553], [0.432, 6.154, 9.943], [9.14, 3.242, 16.265], [7.565, 9.588, 9.047], [6.233, 4.165, 5.616], [0.347, 7.531, 12.387], [6.339, 5.727, 5.947], [6.504, 0.295, 8.821], [4.98, 0.642, 9.325], [1.044, 8.809, 11.73], [2.498, 0.951, 5.932], [7.126, 8.416, 8.028], [6.422, 2.822, 6.484], [9.533, 4.225, 5.722], [8.116, 4.262, 12.501], [5.599, 7.198, 9.821], [2.537, 4.301, 9.828], [4.387, 10.02, 10.308], [5.906, 7.376, 8.258], [1.915, 2.413, 19.138], [5.72, 2.834, 19.197], [8.226, 6.386, 19.358], [9.186, 6.434, 23.016], [6.125, 6.727, 19.474], [2.182, 7.688, 21.432], [3.955, 9.178, 19.813], [2.185, -0.286, 21.627], [3.935, 9.101, 21.916], [5.684, 7.689, 21.434], [3.457, 5.225, 18.375], [0.438, 5.284, 23.44], [3.935, 2.478, 23.387], [9.185, 4.962, 21.63], [0.435, 7.724, 23.389], [5.683, 2.438, 21.431], [7.431, 2.476, 23.386], [7.434, 7.727, 23.392], [3.936, 0.038, 23.44], [5.27, 2.921, 17.215], [2.471, 1.681, 16.982], [0.388, 1.285, 19.294], [3.935, 3.849, 21.916], [0.435, 9.099, 21.918], [3.745, 3.596, 19.746], [4.498, 1.659, 14.816], [0.436, 2.476, 23.385], [7.434, 0.037, 23.445], [2.185, 2.439, 21.431], [7.185, 8.853, 19.87], [0.385, 3.814, 19.782], [3.936, 5.287, 23.443], [4.076, 9.715, 17.111], [9.184, 7.689, 21.434], [5.687, -0.287, 21.626], [8.311, 0.077, 16.416], [5.993, 7.952, 17.901], [5.684, 4.963, 21.627], [10.453, 2.692, 15.379], [7.434, 9.099, 21.92], [2.008, 1.729, 14.105], [2.186, 6.434, 23.014], [5.618, 9.951, 18.833], [1.517, 6.136, 18.997], [8.861, 1.696, 19.387], [9.184, -0.288, 21.631], [1.878, 8.268, 17.298], [5.686, 1.184, 23.014], [9.638, 4.466, 17.159], [9.185, 1.185, 23.016], [5.684, 6.434, 23.016], [7.433, 5.288, 23.44], [7.664, 3.442, 19.723], [0.105, 0.793, 14.053], [7.117, 6.552, 11.78], [0.436, 0.037, 23.441], [2.186, 1.186, 23.014], [1.916, 3.968, 17.657], [0.482, 8.833, 19.849], [2.284, 8.006, 19.304], [7.433, 3.85, 21.916], [4.422, 1.16, 18.876], [0.436, 3.85, 21.915], [6.942, 1.028, 19.403], [5.63, 4.98, 18.666], [10.478, 10.09, 15.613], [9.105, 8.382, 19.265], [2.188, 4.964, 21.624], [10.665, 8.09, 16.096], [3.931, 7.728, 23.386], [9.184, 2.438, 21.432], [10.04, 5.406, 18.782], [2.046, 7.858, 14.747], [3.562, 8.043, 16.076], [0.711, 10.098, 12.666], [7.893, 2.556, 13.491], [4.451, 1.155, 16.733], [8.523, 0.886, 14.496], [1.866, 3.199, 15.796], [5.202, 8.165, 14.968], [3.193, 4.341, 12.93], [7.213, 5.71, 16.09], [3.841, 6.16, 16.696], [7.904, 3.403, 15.257], [6.008, 4.539, 16.638], [3.972, 6.723, 19.539], [6.72, 7.489, 15.999], [8.95, -0.355, 18.306], [1.211, 6.304, 13.716], [6.408, 0.207, 16.912], [8.787, 2.032, 17.315], [2.245, 4.659, 14.55], [3.864, 2.642, 12.46]]}, "run_times": ["melt and quench of 2 cells with the learned potential PET-MAD, 64 runs (165 atoms): 2,043 to 7,352 s each on 4 vCPUs (AMD EPYC, Intel Xeon).", "r²SCAN relaxation, 126 runs (165 atoms): 115 to 735 s each on 16 vCPUs (AMD EPYC, Intel Xeon).", "HSE06 single point, 3 runs (165 atoms): 440 to 572 s each on 16 vCPUs (AMD EPYC)."]}